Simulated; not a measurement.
{"formula": "Mg5CrRh6", "space_group": "Immm", "property": "surface energy and work function", "of": {"face": "(1 0 1)", "termination": "half a plane of Rh, with 2 Mg at 0.69 Å, 2 Rh at 1.39 Å and MgCr at 2.06 Å beneath it as cut"}, "method": {"name": "r²SCAN on a slab", "program": "dft", "known_error": "In our r²SCAN tests on four faces of Fe and Ni, work functions were 0.25 to 1.0 eV too low, and Fe's mean surface energy matched measurement; other magnets' are untested."}, "notes": ["The slab was started in the crystal's magnetic order, and no other was tried at the face.", "The surface stress is rough: in our test on one face of a metal, it went from 0.8 to 1.9 N/m with the mesh and the thickness.", "The moments are sizes, for each element's outermost atoms, however deep those lie. Each is within a sphere whose radius is about 0.4 of its atom's shortest bond, so a change in that bond at the face changes the value by that alone.", "The cut leaves half of one plane on each side, and a face that ends in a whole plane can have very different values.", "The cut breaks 33.1 Mg–Rh (2.64 to 2.69 Å), 11.8 Rh–Rh (3.03 to 3.14 Å), 9.5 Mg–Mg (3.05 to 3.06 Å), 4.7 Cr–Rh (2.63 Å) and 4.7 Mg–Cr (3.08 Å) bonds per nm², for the two new faces together.", "The slab is bare and stoichiometric. A learned potential (PET-OMat) chose its cut and starting positions, from which r²SCAN relaxed it. A reconstruction may have been missed, and no other thickness was tried.", "The remaining notes are on the crystal's structure and ground state.", "r²SCAN puts the magnetic metals Cr, Fe and Co too low in energy beside many of their compounds, so one that has been made can seem unstable, most of all where that element is among its competing phases.", "r²SCAN can give a metal moments that are too large, or that the real one lacks, and can choose the wrong order."], "structure": {"cell": {"a": 4.335, "b": 6.16, "c": 13.016}, "sites": [["Mg", "2a", 0, 0, 0], ["Mg", "4i", 0, 0, 0.3317], ["Mg", "4j", 0.5, 0, 0.1664], ["Cr", "2d", 0.5, 0, 0.5], ["Rh", "4h", 0, 0.2411, 0.5], ["Rh", "8l", 0, 0.2548, 0.1627]], "relaxed_in": "r²SCAN", "starting_structure": "a guess, made by putting other elements into another crystal's structure, and relaxing or resizing it with learned potentials", "slab": {"atoms": 96, "thickness_A": 16.5, "surface_cell": {"a": 6.16, "b": 13.72, "gamma": 90.0}}}, "values": {"surface_energy_J_per_m2": 1.87, "work_function_eV": 3.95, "tensile_surface_stress_averaged_over_directions_N_per_m": 1.3, "outer_atoms_move_out_from_slab_middle_A": {"Rh": -0.3}, "moment_within_spheres_of_topmost_atoms_μB": {"Cr": {"least": 2.21, "greatest": 2.75}}, "their_moment_within_spheres_in_the_crystal_μB": {"Cr": 2.61}}, "ground_state": {"method": "r²SCAN", "program": "dft", "energy_above_hull_meV_per_atom": 5, "magnetic_order": "antiferromagnetic"}, "notes_on_the_results": {"notes": ["Another cut of this face gives 1.88 J/m², as the mean of its two sides."]}, "run_times": {"this_property": ["The learned potential PET-OMat, first guess at the structure, which DFT may not use (24 atoms): 13 s on 4 vCPUs (AMD EPYC).", "The learned potential PET-OMat, screening and relaxations of candidate slabs, 3 runs (at most 96 atoms): from 1.7 min (1 face) to 6.2 min (10 faces) on 16 vCPUs (AMD EPYC), summing to 11 min.", "r²SCAN relaxation in a fixed cell, 5 runs (spin-polarised, cell with vacuum): from 2.8 min (48 atoms, 30 k-points, 4 steps) to 13 min (96 atoms, 18 k-points, 5 steps) on 16 vCPUs (Intel Xeon), summing to 37 min.", "r²SCAN single point, 9 runs (spin-polarised): from 52 s (24 atoms, 648 k-points) to 10 min (48 atoms, 81 k-points, cell with vacuum) on 16 vCPUs, summing to 45 min.", "Together these used 25 vCPU-hours.", "These runs were for 5 cuts of its faces together."]}}